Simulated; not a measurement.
{"formula": "Ti6NbIn5", "space_group": "Cmmm", "property": "magnetic ground state among collinear orders", "method": {"name": "r²SCAN", "program": "dft", "known_error": "On metals with no moment on V to Ni or in an f shell in our tests, it told rightly whether a magnet has a net moment or is an antiferromagnet in 4 of 7, gave moments to 7 of 18 that have no magnetic order, and made weak magnets' moments several times too large. Its competing phases and elements may have used any of our builds. Put on one zero, their energies agreed within 0.13 meV per atom in nine of ten, but about one magnetic run in fifty ended in another state."}, "notes": ["The moments are spins alone, and a site's is that within a sphere whose radius is about 0.4 of its atom's shortest bond.", "A label such as Ti1 counts that element's sites, in the structure's order.", "r²SCAN can give a metal moments that are too large, or that the real one lacks, and can choose the wrong order."], "caution": "Some of these results are doubtful; see the notes after them.", "values": {"magnetic_order": "antiferromagnetic", "kind_of_order_is_decided_in_this_method": true, "net_moment_μB_per_formula_unit": 0.0, "site_moments_μB": {"Ti1": [0.35, -0.35], "Ti2": [0.71, -0.71]}, "list_of_orders": [{"order": "spins opposed in all of the Nb–Ti1 pairs at 2.89 Å, none of the Ti1–Ti2 pairs at 3.00 Å, all of the Ti2–Ti2 pairs at 3.07 Å, none of the Ti1–Ti1 pairs at 3.97 Å, none of the Ti2–Ti2 pairs at 4.28 Å and none at 4.30 Å (0.3 μB on Nb)", "energy_meV_per_magnetic_atom": -7.8}, {"order": "spins opposed in all of the Nb–Ti1 pairs at 2.89 Å, none of the Ti1–Ti2 pairs at 3.00 Å, none of the Ti2–Ti2 pairs at 3.07 Å, none of the Ti1–Ti1 pairs at 3.97 Å, none of the Ti2–Ti2 pairs at 4.28 Å and all at 4.30 Å (0.4 μB on Nb)", "energy_meV_per_magnetic_atom": -7.2}, {"order": "spins opposed in half of the Ti1–Ti2 pairs at 3.00 Å, none of the Ti2–Ti2 pairs at 3.07 Å, none of the Ti1–Ti1 pairs at 3.97 Å, none of the Ti2–Ti2 pairs at 4.28 Å and all at 4.30 Å (0.1 μB on Nb)", "energy_meV_per_magnetic_atom": -3.4}, {"order": "the ground state's order (spins opposed in all of the Ti1–Ti2 pairs at 3.00 Å, none of the Ti2–Ti2 pairs at 3.07 Å, all of the Ti1–Ti1 pairs at 3.97 Å, none of the Ti2–Ti2 pairs at 4.28 Å and all at 4.30 Å)", "energy_meV_per_magnetic_atom": -2.9}, {"order": "Nb opposed to Ti (spins opposed in all of the Nb–Ti1 pairs at 2.89 Å, none of the Ti1–Ti2 pairs at 3.00 Å, none of the Ti2–Ti2 pairs at 3.07 Å, none of the Ti1–Ti1 pairs at 3.97 Å, none of the Ti2–Ti2 pairs at 4.28 Å and none at 4.30 Å) (0.4 μB on Nb)", "energy_meV_per_magnetic_atom": 0}]}, "structure": {"cell": {"a": 4.212, "b": 12.954, "c": 8.316}, "sites": [["Ti", "4k", 0, 0, 0.2325], ["Ti", "8n", 0, 0.3347, 0.2448], ["Nb", "2b", 0.5, 0, 0], ["In", "2c", 0.5, 0, 0.5], ["In", "4i", 0, 0.165, 0], ["In", "4j", 0, 0.1656, 0.5]], "relaxed_in": "r²SCAN", "starting_structure": "a calculated one from the Alexandria database"}, "ground_state": {"method": "r²SCAN", "program": "dft", "energy_above_hull_meV_per_atom": 40}, "notes_on_the_results": {"notes": ["By their coarse meshes of k-points, the list's energies can be several meV off.", "Spins are parallel out to 3.04 Å, and opposed in all of the Ti2–Ti2 pairs at 4.07 Å and in none at 4.21 Å. That leaves out the Ti atoms with smaller moments. The spins form alternating (001) layers, 4.1 to 4.2 Å apart.", "This is the lowest state found from 34 collinear starts. The list's distances and energies, per magnetic atom, are from rougher runs with fewer k-points, on the structure relaxed from parallel spins. With the two compared states relaxed and with the full k-points, this state lies 9.1 meV per magnetic atom below the state that parallel spins led to. The order that is lowest in the list ends 0.5 meV per magnetic atom above this one. Some spins of a parallel start turned over by themselves, so there is no relaxed parallel state to compare with. The list leaves out further states, from −2.9 up. The atoms that count as magnetic here are 2/3 of the Ti."]}}